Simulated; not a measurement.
{"formula": "WS2", "space_group": "P6_3/mmc", "property": "a dopant's or impurity's charge states, levels and formation energy", "of": {"defect": "Zn on W's site"}, "series": ["Guests on W's site in WS2 (P6_3/mmc)", "Zn on W's site in different crystals"], "results": {"r²SCAN+rVV10": {"method": {"name": "r²SCAN+rVV10 supercell at one k-point, searched from several starting structures in PBEsol, corrected for its size, and set against HSE06's band edges, with the energies of the states that are stable or nearly so from a larger supercell of 114 atoms at four k-points", "program": "VASP 6.6.1 for the supercells and the alignment of the band edges, and our DFT code for the host's permittivities, gap in HSE06 and competing phases, with our own scripts for the search, the relaxations and the size correction", "known_error": "As it's run here, against 16 measured levels of s and p elements on a site (12 in Si or Ge), this method was 0.09 eV off on average, or 7% of the gap (34% at worst), where guessing mid-gap is 31% off. That passed our mark. It gave no value for 2 more. The tests of the method as it's run here weren't blind: the calculation, and our rules for which values count, were refined after results on those cases had been seen, though nothing was fitted to them. Formation energies were checked only for 8 interstitial 3d metals in Si, and were 0.43 eV (16%) from measured ones on average, and mostly too low.", "formation_energies": "They are VASP's, all lowered by 0.04 eV, which is our DFT code's difference from it on single points at a charge of −1, each with its own elements. That is because VASP's PAW files here are lighter."}, "values": {"host_band_gap_in_HSE06_eV": 1.58, "stable_charges": [0, -1, -2], "further_charges_may_be_stable": true, "transition_levels": [{"charges": "0/-1", "above_valence_band_eV": 0.33, "below_conduction_band_eV": 1.25}, {"charges": "-1/-2", "above_valence_band_eV": 0.94, "below_conduction_band_eV": 0.64}], "formation_energy_with_fermi_level_at_valence_band_top_eV": {"+1": 4.6, "0": 4.27, "-1": 4.59, "-2": 5.53}, "formation_energy_with_fermi_level_in_mid_gap_eV": 3.8, "growth_for_these_energies": {"favours_the_defect": "most", "chemical_potentials_from_elements_at_0_K_eV": {"Zn": -1.95, "W": -2.74}, "in_equilibrium_with": ["elemental S", "solid ZnS from the Materials Project"]}, "capture_of_a_carrier": {"check_of_the_relaxation_energy": {"method": "r²SCAN+rVV10 in VASP, on its own structures, corrected for each cell's size", "in_the_first_supercell_at_one_k_point_eV": 0.05, "in_114_atoms_with_four_k_points_eV": 0.01}, "charge_before": -2, "captures": "hole", "zero_phonon_line_eV": 0.94, "relaxation_energy_eV": 0.05, "mean_phonon_energy_meV": null, "huang_rhys_factor": null, "classical_barrier_to_nonradiative_capture_eV": null, "emission_peak_if_radiative_eV": 0.89, "emission_width_at_300_K_eV": 0.12}}, "bader_charges": {"method": "Bader's partition of r²SCAN+rVV10's density in our DFT code, on VASP's structures and spins, in units of e. They are usually much smaller than formal charges.", "by_the_cell's_charge": {"0": {"guest": 0.96, "atom_that_it_replaces": 1.46, "nearest_neighbours": [{"element": "S", "count": 6, "mean_charge": -0.73, "in_the_perfect_crystal": -0.73}]}, "−1": {"guest": 0.98, "atom_that_it_replaces": 1.46, "nearest_neighbours": [{"element": "S", "count": 6, "mean_charge": -0.78, "in_the_perfect_crystal": -0.73}]}, "−2": {"guest": 0.99, "atom_that_it_replaces": 1.46, "nearest_neighbours": [{"element": "S", "count": 6, "mean_charge": -0.81, "in_the_perfect_crystal": -0.73}]}, "−3": {"guest": 0.99, "atom_that_it_replaces": 1.46, "nearest_neighbours": [{"element": "S", "count": 6, "mean_charge": -0.84, "in_the_perfect_crystal": -0.73}]}}}, "second_code": {"method": "Our DFT code repeated the stable states in r²SCAN+rVV10 as single points on VASP's structures and spins, with its own PAW files and its own energies of the elements. It then searched each for a lower electronic state, with the spin free and the atoms held. The structures, the band edges, any change in a larger supercell and any hydrogen-like estimate are taken from the first calculation, so those aren't checked.", "levels_above_valence_band": {"(0/−1)": {"VASP_eV": 0.33, "dft_eV": 0.31, "difference_as_percent_of_the_gap": -1.0}, "(−1/−2)": {"VASP_eV": 0.94, "dft_eV": 0.93, "difference_as_percent_of_the_gap": -0.6}}, "formation_energy_from_the_elements_in_mid_gap": {"VASP_eV": 4.64, "dft_eV": 4.6, "difference_as_percent": -0.9}, "search_by_charge": {"0": "It found no state more than 0.05 eV lower.", "−1": "It found no state more than 0.05 eV lower.", "−2": "It found no state more than 0.05 eV lower.", "−3": "It found no state more than 0.05 eV lower."}}, "g0w0": {"method": "Our DFT code ran G₀W₀ from r²SCAN, without spin–orbit coupling, on the host's own cell, with a k-mesh of 5×5×2, and on the defect's closed shells, with the supercell's 54 sites and one k-point. A closed shell's quasiparticle gives the level with the atoms held, and our own code corrects that for the cell's size, taking its charge as a point. It also adds the change that treating the layers as dielectric slabs makes to r²SCAN+rVV10's level in that cell. VASP's energy of the relaxation that follows is added where an electron leaves, and subtracted where one arrives. A level that takes several electrons at once is the mean of its steps. These levels weren't converged in the cell's size or checked against measurements, and a d or f level can depend strongly on the functional from which G₀W₀ starts.", "host's_gap_eV": 1.58, "levels": {"(0/−1)": {"r²SCAN+rVV10's_level_as_percent_of_HSE06's_gap": 21, "G₀W₀'s_level_above_its_valence_band_eV": 0.26, "as_percent_of_its_gap": 16, "steps": [{"from_charge": 0, "to_charge": -1, "G₀W₀'s_level_with_the_atoms_held_eV": 0.41, "r²SCAN+rVV10's_relaxation_energy_eV": 0.08, "change_in_a_larger_supercell_eV": -0.07}]}, "(−1/−2)": {"r²SCAN+rVV10's_level_as_percent_of_HSE06's_gap": 60, "doubt": "Our DFT code warned of this quasiparticle, or it mixes several of r²SCAN's orbitals.", "G₀W₀'s_level_above_its_valence_band_eV": 1.01, "as_percent_of_its_gap": 64, "steps": [{"from_charge": -2, "to_charge": -1, "G₀W₀'s_level_with_the_atoms_held_eV": 0.95, "r²SCAN+rVV10's_relaxation_energy_eV": 0.05, "change_in_a_larger_supercell_eV": 0.01}]}}}}, "HSE06": {"method": {"name": "HSE06 supercell at one k-point, with the atoms relaxed from where r²SCAN+rVV10 left them after a search in PBEsol, and corrected for its size, with r²SCAN+rVV10's changes of energy in a larger supercell of 114 atoms at four k-points", "program": "Our DFT code, after the semilocal runs in VASP 6.6.1, with our own scripts for the search, the relaxations and the size correction", "known_error": "As it's run here, against 18 measured levels of s and p elements on a site (13 in Si or Ge), this method was 0.08 eV off on average, or 9% of the gap (36% at worst), and mostly too high, where guessing mid-gap is 32% off. That passed our mark. The tests of the method as it's run here weren't blind: the calculation, and our rules for which values count, were refined after results on those cases had been seen, though nothing was fitted to them."}, "values": {"host_band_gap_eV": 1.59, "stable_charges": [0, -1, -2], "further_charges_may_be_stable": true, "transition_levels": [{"charges": "0/-1", "above_valence_band_eV": 0.17, "below_conduction_band_eV": 1.42}, {"charges": "-1/-2", "above_valence_band_eV": 0.85, "below_conduction_band_eV": 0.74}], "capture_of_a_carrier": {"check_of_the_relaxation_energy": {"method": "r²SCAN+rVV10 in VASP, on its own structures, corrected for each cell's size", "in_the_first_supercell_at_one_k_point_eV": 0.05, "in_114_atoms_with_four_k_points_eV": 0.01}, "charge_before": -2, "captures": "hole", "zero_phonon_line_eV": 0.85, "relaxation_energy_eV": 0.06, "mean_phonon_energy_meV": null, "huang_rhys_factor": null, "classical_barrier_to_nonradiative_capture_eV": null, "emission_peak_if_radiative_eV": 0.79, "emission_width_at_300_K_eV": 0.13}}}, "DD-RSH-CAM": {"method": {"name": "DD-RSH-CAM supercell at one k-point, with the atoms relaxed from where r²SCAN+rVV10 left them after a search in PBEsol, and corrected for its size, with r²SCAN+rVV10's changes of energy in a larger supercell of 114 atoms at four k-points", "program": "Our DFT code, after the semilocal runs in VASP 6.6.1, with our own scripts for the search, the relaxations and the size correction", "known_error": "As it's run here, against 16 measured levels of s and p elements on a site (13 in Si or Ge), this method was 0.10 eV off on average, or 10% of the gap (42% at worst), and mostly too high, where guessing mid-gap is 31% off. That passed our mark. It gave no value for 2 more. The tests of the method as it's run here weren't blind: the calculation, and our rules for which values count, were refined after results on those cases had been seen, though nothing was fitted to them."}, "values": {"host_band_gap_eV": 1.62, "stable_charges": [0, -1, -2], "further_charges_may_be_stable": true, "transition_levels": [{"charges": "0/-1", "above_valence_band_eV": 0.22, "below_conduction_band_eV": 1.4}, {"charges": "-1/-2", "above_valence_band_eV": 0.87, "below_conduction_band_eV": 0.75}], "capture_of_a_carrier": {"check_of_the_relaxation_energy": {"method": "r²SCAN+rVV10 in VASP, on its own structures, corrected for each cell's size", "in_the_first_supercell_at_one_k_point_eV": 0.05, "in_114_atoms_with_four_k_points_eV": 0.01}, "charge_before": -2, "captures": "hole", "zero_phonon_line_eV": 0.87, "relaxation_energy_eV": 0.06, "mean_phonon_energy_meV": null, "huang_rhys_factor": null, "classical_barrier_to_nonradiative_capture_eV": null, "emission_peak_if_radiative_eV": 0.82, "emission_width_at_300_K_eV": 0.13}}}}, "agreement": "The functionals r²SCAN+rVV10, HSE06 and DD-RSH-CAM agree that this defect can turn negative (an acceptor level), and that it is stable at a charge of 0, −1 and −2. A level counts here however deep it is, and needn't dope the crystal. Further charges may be stable in each. Of the levels that can be compared, (0/−1) differs most: r²SCAN+rVV10, HSE06 and DD-RSH-CAM put it 21%, 11% and 14% of the way up their gaps, and differ by 10% of the gap. These results aren't independent: the hybrids start from r²SCAN+rVV10's structures and spins, or from each other's, and try no other charge, and r²SCAN+rVV10 takes HSE06's band edges.", "formation_energy_from_the_elements_in_mid_gap": {"about": "The guest comes from its element at 0 K, and any atom that it replaces returns to its own, so no compound limits their chemical potentials. The Fermi level is in the middle of HSE06's gap, and each method has its own lowest charge there. The elements have r²SCAN's structures and magnetic orders in each method, but for weak moments and moves worth under 0.05 eV, and any change that r²SCAN found in a larger supercell is added in each. Unless it's noted otherwise, the r²SCAN and rev-vdW-DF2 values are VASP's, shifted by our DFT code's difference from it on single points in r²SCAN. The HSE06 value comes from the same code and supercells as its levels, with no dispersion forces. The rev-vdW-DF2 value comes from single points in VASP on r²SCAN's structures and spins, at each charge within 0.5 eV of the lowest in r²SCAN. HSE06's and rev-vdW-DF2's formation energies haven't been checked against measurements. HSE06's value rests on elemental W, and a hybrid is poorly suited to a metal with partly filled d bands.", "r²SCAN+rVV10": {"program": "VASP, shifted towards our DFT code", "charge": -1, "energy_eV": 4.6}, "HSE06": {"program": "our DFT code", "charge": -1, "energy_eV": 4.8, "by_charge_with_fermi_level_at_valence_band_top_eV": {"0": 5.42, "−1": 5.59, "−2": 6.44}}, "rev-vdW-DF2": {"program": "VASP, shifted towards our DFT code", "charge": -1, "energy_eV": 4.57}, "agreement": {"on_the_sign": "they agree", "spread_eV": 0.23, "spread_as_percent_of_the_mean_size": 5}}, "explaining_quantities": {"about": "These are for the first supercell, and the charges that came out stable, except those whose energy is only an estimate. Each functional relaxes from the last one's structure, and stops once it's predicted to gain under 8 meV more (16 in r²SCAN, after its first step), so distances may be a few hundredths of an Å off its own minimum, or still the last one's. One k-point can split bonds that should be equal, by as much as 6% for a soft centre in a narrow gap, and so a splitting of that size doesn't show a real distortion. A guest's move off its site may be false too. Orbitals are Kohn–Sham ones at the supercell's one k-point, which misses the band edges, and count from that functional's own valence-band top with no correction for the cell's charge, so they aren't transition levels. The nearest atoms needn't all be bonded.", "host_band_edges_on_r²SCAN+rVV10's_structure_with_the_mean_potentials_aligned": {"r²SCAN+rVV10": {"valence_band_top_eV": 0.0, "conduction_band_bottom_eV": 1.15}, "HSE06": {"valence_band_top_eV": -0.25, "conduction_band_bottom_eV": 1.33}}, "host_static_permittivity_in_r²SCAN_principal_values": [5.4, 13.3, 13.3], "r²SCAN+rVV10": {"moments_and_shares": "within VASP's atomic spheres", "nearest_atoms_of_the_replaced_atom_Å": {"S": [2.4, 2.4, 2.41, 2.41, 2.41, 2.41]}, "by_charge": {"0": {"no_atom_moved_in_this_functional": true, "nearest_atoms_Å": {"S": [2.47, 2.47, 2.48, 2.48, 2.5, 2.5]}, "guest_off_its_site_Å": 0.13, "largest_move_of_a_host_atom_Å": 0.16, "the_cell's_moment_μB": 0, "highest_filled_orbital": {"eV": -0.3, "percent_on_the_guest": 2}, "lowest_empty_orbital": {"eV": 0.03, "percent_on_the_guest": 2}}, "-1": {"no_atom_moved_in_this_functional": true, "nearest_atoms_Å": {"S": [2.47, 2.47, 2.47, 2.48, 2.49, 2.49]}, "guest_off_its_site_Å": 0.08, "largest_move_of_a_host_atom_Å": 0.13, "the_cell's_moment_μB": 1, "moment_on_the_guest_μB": 0.01, "highest_filled_orbital": {"eV": 0.16, "percent_on_the_guest": 2}, "lowest_empty_orbital": {"eV": 0.53, "percent_on_the_guest": 2}}, "-2": {"no_atom_moved_in_this_functional": true, "nearest_atoms_Å": {"S": [2.45, 2.46, 2.46, 2.48, 2.48, 2.49]}, "guest_off_its_site_Å": 0.03, "largest_move_of_a_host_atom_Å": 0.09, "the_cell's_moment_μB": 0, "highest_filled_orbital": {"eV": 0.65, "percent_on_the_guest": 2}, "lowest_empty_orbital": {"eV": 1.02, "percent_on_the_guest": 2}}, "-3": {"is_settled": false, "no_atom_moved_in_this_functional": true, "nearest_atoms_Å": {"S": [2.44, 2.45, 2.45, 2.46, 2.47, 2.48]}, "guest_off_its_site_Å": 0.05, "largest_move_of_a_host_atom_Å": 0.08, "the_cell's_moment_μB": 1, "moment_on_the_guest_μB": 0.01, "highest_filled_orbital": {"eV": 1.09, "percent_on_the_guest": 2}, "lowest_empty_orbital": {"eV": 1.31, "percent_on_the_guest": 2}}}}, "HSE06": {"moments_and_shares": "Hirshfeld's and Voronoi's, in our DFT code", "nearest_atoms_of_the_replaced_atom_Å": {"S": [2.39, 2.39, 2.4, 2.4, 2.4, 2.4]}, "by_charge": {"0": {"nearest_atoms_Å": {"S": [2.47, 2.47, 2.48, 2.48, 2.49, 2.49]}, "guest_off_its_site_Å": 0.12, "largest_move_of_a_host_atom_Å": 0.16, "the_cell's_moment_μB": 0, "highest_filled_orbital": {"eV": -0.37, "percent_on_the_guest": 2}, "lowest_empty_orbital": {"eV": 0.35, "percent_on_the_guest": 3}}, "-1": {"nearest_atoms_Å": {"S": [2.46, 2.46, 2.47, 2.48, 2.48, 2.49]}, "guest_off_its_site_Å": 0.07, "largest_move_of_a_host_atom_Å": 0.12, "the_cell's_moment_μB": 1, "moment_on_the_guest_μB": 0.03, "highest_filled_orbital": {"eV": 0.09, "percent_on_the_guest": 3}, "lowest_empty_orbital": {"eV": 0.94, "percent_on_the_guest": 3}}, "-2": {"no_atom_moved_in_this_functional": true, "nearest_atoms_Å": {"S": [2.44, 2.45, 2.46, 2.47, 2.48, 2.48]}, "guest_off_its_site_Å": 0.03, "largest_move_of_a_host_atom_Å": 0.09, "the_cell's_moment_μB": 0, "highest_filled_orbital": {"eV": 0.65, "percent_on_the_guest": 3}, "lowest_empty_orbital": {"eV": 1.43, "percent_on_the_guest": 3}}, "-3": {"is_settled": false, "no_atom_moved_in_this_functional": true, "nearest_atoms_Å": {"S": [2.43, 2.45, 2.45, 2.46, 2.47, 2.47]}, "guest_off_its_site_Å": 0.05, "largest_move_of_a_host_atom_Å": 0.08, "the_cell's_moment_μB": 1, "moment_on_the_guest_μB": 0.03, "highest_filled_orbital": {"eV": 1.21, "percent_on_the_guest": 3}, "lowest_empty_orbital": {"eV": 1.78, "percent_on_the_guest": 1}}}}, "DD-RSH-CAM": {"moments_and_shares": "Hirshfeld's and Voronoi's, in our DFT code", "nearest_atoms_of_the_replaced_atom_Å": {"S": [2.39, 2.39, 2.4, 2.4, 2.4, 2.4]}, "by_charge": {"0": {"nearest_atoms_Å": {"S": [2.47, 2.48, 2.48, 2.49, 2.5, 2.5]}, "guest_off_its_site_Å": 0.12, "largest_move_of_a_host_atom_Å": 0.17, "the_cell's_moment_μB": 0, "highest_filled_orbital": {"eV": -0.35, "percent_on_the_guest": 2}, "lowest_empty_orbital": {"eV": 0.41, "percent_on_the_guest": 3}}, "-1": {"nearest_atoms_Å": {"S": [2.47, 2.47, 2.47, 2.48, 2.49, 2.49]}, "guest_off_its_site_Å": 0.07, "largest_move_of_a_host_atom_Å": 0.13, "the_cell's_moment_μB": 1, "moment_on_the_guest_μB": 0.03, "highest_filled_orbital": {"eV": 0.1, "percent_on_the_guest": 3}, "lowest_empty_orbital": {"eV": 0.97, "percent_on_the_guest": 3}}, "-2": {"nearest_atoms_Å": {"S": [2.45, 2.46, 2.46, 2.48, 2.48, 2.49]}, "guest_off_its_site_Å": 0.03, "largest_move_of_a_host_atom_Å": 0.1, "the_cell's_moment_μB": 0, "highest_filled_orbital": {"eV": 0.64, "percent_on_the_guest": 3}, "lowest_empty_orbital": {"eV": 1.48, "percent_on_the_guest": 3}}, "-3": {"is_settled": false, "nearest_atoms_Å": {"S": [2.44, 2.45, 2.45, 2.46, 2.48, 2.48]}, "guest_off_its_site_Å": 0.04, "largest_move_of_a_host_atom_Å": 0.09, "the_cell's_moment_μB": 1, "moment_on_the_guest_μB": 0.03, "highest_filled_orbital": {"eV": 1.18, "percent_on_the_guest": 3}, "lowest_empty_orbital": {"eV": 1.81, "percent_on_the_guest": 2}}}}}, "structure": {"host": {"relaxed_in": "r²SCAN+rVV10", "relaxed_by": "our DFT code", "cell": {"a": 3.17, "c": 12.494}, "sites": [["W", "2c", "1/3", "2/3", 0.25], ["S", "4f", "1/3", "2/3", 0.6249]], "starting_structure": "a measured one from the Crystallography Open Database"}, "defect_in_r²SCAN+rVV10": {"supercell_vectors_Å": [[9.511, 0.0, 0.0], [4.756, 8.237, 0.0], [0.0, 0.0, 12.494]], "the_16_nearest_atoms_from_the_guest_by_charge_Å": {"0": [["S", 1.59, -1.08, 1.56], ["S", -1.69, -0.98, 1.52], ["S", -1.67, -0.97, -1.55], ["S", -0.14, 1.92, 1.56], ["S", -0.14, 1.91, -1.6], ["S", 1.59, -1.08, -1.6], ["W", 3.1, -0.14, -0.02], ["W", 1.43, 2.75, -0.02], ["W", -1.75, 2.79, -0.02], ["W", -3.3, -0.06, -0.02], ["W", 1.54, -2.92, -0.03], ["W", -1.7, -2.83, -0.02], ["S", 3.01, 1.73, 1.51], ["S", 3.01, 1.74, -1.55], ["S", -3.28, 1.77, 1.53], ["S", -0.1, -3.73, 1.53]], "-1": [["S", -0.08, 1.91, 1.56], ["S", 1.62, -1.04, 1.55], ["S", -0.08, 1.9, -1.58], ["S", -1.68, -0.99, 1.54], ["S", 1.61, -1.04, -1.58], ["S", -1.68, -0.99, -1.56], ["W", 1.51, 2.76, -0.01], ["W", 3.15, -0.09, -0.01], ["W", -1.67, 2.79, -0.01], ["W", -3.27, -0.06, -0.01], ["W", 1.59, -2.87, -0.01], ["W", -1.67, -2.83, -0.01], ["S", 3.09, 1.77, 1.52], ["S", 3.09, 1.77, -1.55], ["S", -3.21, 1.78, 1.54], ["S", -3.21, 1.78, -1.56]], "-2": [["S", -0.02, 1.9, 1.54], ["S", 1.64, -1.0, 1.54], ["S", -0.02, 1.9, -1.57], ["S", -1.67, -0.99, 1.54], ["S", 1.64, -0.99, -1.58], ["S", -1.66, -0.98, -1.57], ["W", 3.19, -0.01, -0.02], ["W", 1.59, 2.77, -0.02], ["W", -1.6, 2.81, -0.02], ["W", -3.24, -0.03, -0.02], ["W", 1.65, -2.81, -0.02], ["W", -1.65, -2.82, -0.02], ["S", -3.16, 1.81, 1.53], ["S", 0.0, -3.65, 1.52], ["S", 3.17, 1.82, 1.53], ["S", -3.16, 1.81, -1.56]], "-3, not settled": [["S", -0.04, 1.88, 1.55], ["S", 1.62, -1.0, 1.55], ["S", -0.04, 1.88, -1.57], ["S", 1.62, -0.99, -1.57], ["S", -1.67, -0.98, 1.54], ["S", -1.66, -0.97, -1.56], ["W", 1.57, 2.77, -0.01], ["W", 3.2, -0.04, -0.01], ["W", -1.62, 2.79, -0.02], ["W", 1.62, -2.82, -0.01], ["W", -3.27, -0.04, -0.01], ["W", -1.67, -2.83, -0.01], ["S", 3.14, 1.8, 1.53], ["S", 3.14, 1.8, -1.56], ["S", -3.18, 1.81, 1.53], ["S", -3.18, 1.81, -1.56]]}}}, "notes": {"on all the methods": ["Charges from +2 to −4 were calculated, in a supercell of 54 atoms whose images lie 9.5 Å apart. There, at one mean-value k-point, away from Γ, VASP relaxed 53 defect structures with PBEsol, and then, with r²SCAN+rVV10, the best at each charge that the defect held. A relaxation stops, often at its first step in the second functional, once it is predicted to gain under 4 meV more in the first or 8 meV in the second (16 after its first step), and that gain is counted. One that runs out of steps may have up to 50 meV left. The size correction (after Kumagai and Oba) uses a static permittivity of 5.4 to 13.3 by axis. That correction takes the crystal as uniform, and served for the search's comparisons of sites, structures and spins in PBEsol and r²SCAN+rVV10, and for relaxation energies. For the formation energies and levels it was then replaced, in each functional and supercell, by a like correction for a Gaussian charge in a stack of dielectric slabs, one for each layer, with 0.8 Å of vacuum between them and the same overall permittivities. That includes a dipole across the nearest gap between layers, whose size was matched to the far atoms' potentials. None of the tests against measurements used the slabs. Of the structures in PBEsol, 20 began from random distortions, at charges of +1, 0, −1, −2 and −3. Where PBEsol left other forms near the best there, the lowest few were relaxed in r²SCAN+rVV10 too. Last, three in PBEsol began from the best structure of a nearby charge. That stage found no clearly lower state that is counted.", "This Zn has no valence electron left to give once the defect's charge is −2, so at 0 the further holes are on the host's atoms.", "Only the nearest neighbours are listed, so longer bonds may be left out.", "Every value leaves out spin–orbit coupling, which in r²SCAN+rVV10 narrows the host's gap by 0.05 eV (4%).", "The host was relaxed with its symmetry kept. On a coarser k-mesh that both codes took, VASP's gap with the supercell's PAW files differs from our DFT code's in HSE06 by +0.033 eV (+2.1%), and in DD-RSH-CAM by +0.042 eV (+2.6%). The conduction-band bottom is set by our DFT code's gap, so depths below it from VASP's cells would change by as much against VASP's own.", "DD-RSH-CAM's share of exact exchange comes from the electronic permittivity in r²SCAN, and wasn't made self-consistent. Fitted to the screening in the random-phase approximation on r²SCAN's bands, its inverse range is 1.40 Å⁻¹.", "The search can still miss a lower structure. In 91 settled defects of a random sample, twelve further random starting structures at each charge that they held lowered the least energy at some Fermi level by over 0.1 eV in 11, in r²SCAN's first supercell. The median of those falls was 0.4 eV (17% of the gap), and the largest 1.9 eV. Counting unstable charges too, 27 of 424 states fell by over 0.1 eV. This record's values include no such further random structures.", "To scale any error here, 0.1 eV is 6.3% of this crystal's gap in HSE06. The tests and other runs of ours that the methods' notes cite mostly used earlier builds of the programs."], "on r²SCAN+rVV10": ["Aligned by the mean electrostatic potential, HSE06's valence-band top lies 0.25 eV below r²SCAN+rVV10's, and its conduction-band bottom 0.19 eV above r²SCAN+rVV10's, whose gap is 1.15 eV with the supercell's settings. Unless it is said below, a deep level stays put while those edges move, so its depth changes by that edge's shift.", "With r²SCAN+rVV10, VASP also relaxed the states that are stable or nearly so in a larger supercell, of 114 atoms whose images lie 13.8 Å apart, and corrected them likewise. That changed their energies by +0.05 eV at 0, −0.03 eV at −1, −0.02 eV at −2 and −0.13 eV at −3. In that cell they and the perfect crystal were last relaxed with four k-points in place of one, which by itself changed their energies by up to 0.02 eV. The results include those changes, while the structures and the relaxation that follows a capture are the first cell's. Any other charge takes the change of the nearest one that was repeated. Counting from the valence-band top, the first cell alone gave (0/−1) at 0.40 eV; (−1/−2) at 0.94 eV; (−2/−3) at 1.58 eV. Not all of that is settled. A still larger cell might move (−2/−3) by up to as much again, either way.", "No positive state was found to be stable in the gap (though the crossing (+1/0) lies only 0.34 eV inside the valence band).", "At a charge of −2, it has 6 S at 2.45 to 2.49 Å, where W had 6 S at 2.41 Å. At a charge of −1, with one unpaired electron and 65% of the atoms' spin on three W, it has 6 S at 2.47 to 2.49 Å, where W had 6 S at 2.41 Å. At a charge of −3, with one unpaired electron and 68% of the atoms' spin on four W, it has 6 S at 2.44 to 2.48 Å, where W had 6 S at 2.41 Å. At a charge of 0, it has 6 S at 2.47 to 2.50 Å, where W had 6 S at 2.41 Å.", "At a charge of −2 the defect can capture a hole from the valence-band top, which frees 0.94 eV. The atoms then move, by 1.4 amu^½ Å in mass-weighted distance, and give 0.05 eV to phonons, so the emission peaks at 0.89 eV. They relax too little within the cell for the phonons' energy to be told from noise, but by a classical estimate the band is 0.12 eV wide at half its height at 300 K. As it came, that energy is 27 meV, for a Huang–Rhys factor of 1.9, which is only for information. The two states' parabolas cross 3.8 eV up, which is the classical barrier to capture without light. Any error in HSE06's gap passes into these energies. With so little relaxation the barrier can't be told from noise either. In our tests of an earlier version of this method in GaN, emission peaks were 0.15 to 0.9 eV too low, or 4 to 26% of its gap.", "Each layer's mean position in its plane was held, since in a supercell one defect can make whole layers slide, as it couldn't in a large crystal. The spin isn't settled, since in the first supercell, with two unpaired electrons the charge of 0 lies only about 0.02 eV higher than with none; and with three unpaired electrons the charge of −1 lies only about 0.12 eV higher than with one; and with two unpaired electrons the charge of −2 lies only about 0.05 eV higher than with none. No sure result came of the search for a distortion that traps a hole at a charge of −2, so a lower state at a charge of −1 may have been missed.", "At a charge of −3 the last electron lies on the host, is repelled by the defect, and is bound by less than the conduction-band bottom moves from r²SCAN to HSE06, so that charge isn't counted. Whether a charge more negative than −2 is stable isn't known, since that turns on an energy that this method can't give.", "These numbers aren't settled, and are only for information. With the Fermi level at the valence-band top, the formation energy came out at 7.01 eV at a charge of −3 and 9.46 eV at −4. Counted from the valence-band top, the runs put the level (−2/−3) at 1.47 eV.", "With the Fermi level at the valence-band top, the formation energy is 5.33 eV at a charge of +2. By these runs that charge is never stable, and in a larger cell the defect may not keep it.", "At a charge of +1, where it isn't stable, the last carriers may be the band's own, which only so small a cell holds near the defect.", "The chemical potentials rest on energies at 0 K in r²SCAN+rVV10, by our DFT code, of the elements, the host and any competing phases, each relaxed within its symmetry and searched for lower magnetic states in small cells. Those phases were picked from lists of known and predicted crystals by earlier calculations and learned potentials' estimates, so one may have been missed. Unmeasured cells that seem to be only the host with a little of the guest weren't counted."], "on HSE06": ["Our DFT code then relaxed the perfect cell and ten of the defect's structures in HSE06, on the same lattice but without dispersion forces. The perfect cell's atoms moved by up to 0.01 Å, which gained 0.04 eV, and the defect's structures were given the same moves beforehand. The valence-band top and the gap of 1.59 eV are HSE06's by our DFT code for the crystal's own cell, whose atoms were relaxed likewise, but on a k-mesh and with its symmetry kept. That widened the gap by 0.01 eV.", "A charge of −3 isn't counted, since in r²SCAN the last carrier at −3 lies on the host, and is repelled by the defect.", "At each structure's end our DFT code searched for a lower electronic state, with the net spin free. The atoms were held in that search, so it can miss a state that is lower only once they have moved. At a charge of +2 it found a state 0.06 eV lower, with a net moment of 0.0 μB, which isn't counted, since a carrier is in a band or a wide orbital there, which gains too much by exchange with itself in so small a cell.", "With r²SCAN+rVV10, VASP also relaxed the states that are stable or nearly so in a larger supercell, of 114 atoms whose images lie 13.8 Å apart, and corrected them likewise. That changed their energies by +0.05 eV at 0, −0.03 eV at −1, −0.02 eV at −2 and −0.13 eV at −3. In that cell they and the perfect crystal were last relaxed with four k-points in place of one, which by itself changed their energies by up to 0.02 eV. HSE06 wasn't run in that cell, and its energies at those charges are given the same changes. A still larger cell might move a level by up to as much again, either way. Any other charge takes the change of the nearest one that was repeated.", "As the Fermi level rises through the gap, the defect's charge seems to go from 0 to −1, then −2, then −3. (0/−1) lies 0.17 eV above the valence-band top and 1.42 eV below the conduction-band bottom. (−1/−2) lies 0.85 eV above the valence-band top and 0.74 eV below the conduction-band bottom. (−2/−3) isn't settled, and came out 1.36 eV above the valence-band top and 0.23 eV below the conduction-band bottom. No positive state was found to be stable in the gap (though the crossing (+1/0) lies only 0.24 eV inside the valence band).", "Counting from the valence-band top, the study from r²SCAN+rVV10's energies, in HSE06's gap of 1.58 eV on r²SCAN's structure, has (0/−1) at 0.33 eV; (−1/−2) at 0.94 eV; (−2/−3) at 1.47 eV. Not all of that study's levels are settled.", "At a charge of −2, it has 6 S at 2.44 to 2.48 Å, where W had 6 S at 2.40 Å. At a charge of −1, with one unpaired electron and 80% of the atoms' spin on six W, it has 6 S at 2.46 to 2.49 Å, where W had 6 S at 2.40 Å. At a charge of −3, with one unpaired electron and 59% of the atoms' spin on four W, it has 6 S at 2.43 to 2.47 Å, where W had 6 S at 2.40 Å. At a charge of 0, it has 6 S at 2.47 to 2.49 Å, where W had 6 S at 2.40 Å.", "The defect's own relaxation in HSE06 gained 0.02 eV at +2, 0.01 eV at +1, 0.02 eV at 0, 0.01 eV at −1, 0.00 eV at −2, 0.00 eV at −3 and 0.01 eV at −4.", "At a charge of −2 the defect can capture a hole from the valence-band top, which frees 0.85 eV. The atoms then move, by 1.4 amu^½ Å in mass-weighted distance, and give 0.06 eV to phonons, so the emission peaks at 0.79 eV. They relax too little within the cell for the phonons' energy to be told from noise, but by a classical estimate the band is 0.13 eV wide at half its height at 300 K. As it came, that energy is 28 meV, for a Huang–Rhys factor of 2.1, which is only for information. The two states' parabolas cross 2.7 eV up, which is the classical barrier to capture without light. Any error in HSE06's gap passes into these energies. With so little relaxation the barrier can't be told from noise either. This hybrid's light, as it's calculated here, wasn't checked against measurement.", "Each layer's mean position in its plane was held, since in a supercell one defect can make whole layers slide, as it couldn't in a large crystal. That near the conduction-band bottom, and at so high a charge, (−2/−3) may not lie in the gap at all, given the error of the correction for the cell's size. No sure result came of the search for a distortion that traps a hole at a charge of −2, so a lower state at a charge of −1 may have been missed."], "on DD-RSH-CAM": ["Our DFT code then relaxed the perfect cell and ten of the defect's structures in DD-RSH-CAM, on the same lattice but without dispersion forces. The perfect cell's atoms moved by up to 0.01 Å, which gained 0.03 eV, and the defect's structures were given the same moves beforehand. The valence-band top and the gap of 1.62 eV are DD-RSH-CAM's by our DFT code for the crystal's own cell, whose atoms were relaxed likewise, but on a k-mesh and with its symmetry kept. That widened the gap by 0.01 eV. DD-RSH-CAM's share of exact exchange falls from 100% at short range to 9% at long range, which is the inverse of the crystal's electronic permittivity, and is half way between at 0.3 Å. Where a band edge is made of d levels whose shell isn't full, DD-RSH-CAM's gap can be far too wide: by 1 to 3 eV in the monoxides from MnO to NiO (Liu et al., 2020, J. Phys.: Condens. Matter 32, 015502). In our tests it is 0.7 eV too wide in TiO₂, whose shell is empty, and in LiCoO₂, whose cobalt has no moment, it is 6.5 eV where HSE06 gives 4.2.", "A charge of −3 isn't counted, since in r²SCAN the last carrier at −3 lies on the host, and is repelled by the defect.", "At each structure's end our DFT code searched for a lower electronic state, with the net spin free. The atoms were held in that search, so it can miss a state that is lower only once they have moved. For the states that count it found none more than 0.03 eV lower.", "With r²SCAN+rVV10, VASP also relaxed the states that are stable or nearly so in a larger supercell, of 114 atoms whose images lie 13.8 Å apart, and corrected them likewise. That changed their energies by +0.05 eV at 0, −0.03 eV at −1, −0.02 eV at −2 and −0.13 eV at −3. In that cell they and the perfect crystal were last relaxed with four k-points in place of one, which by itself changed their energies by up to 0.02 eV. DD-RSH-CAM wasn't run in that cell, and its energies at those charges are given the same changes. A still larger cell might move a level by up to as much again, either way. Any other charge takes the change of the nearest one that was repeated.", "As the Fermi level rises through the gap, the defect's charge seems to go from 0 to −1, then −2, then −3. (0/−1) lies 0.22 eV above the valence-band top and 1.40 eV below the conduction-band bottom. (−1/−2) lies 0.87 eV above the valence-band top and 0.75 eV below the conduction-band bottom. (−2/−3) isn't settled, and came out 1.40 eV above the valence-band top and 0.22 eV below the conduction-band bottom. No positive state was found to be stable in the gap (though the crossing (+1/0) lies only 0.19 eV inside the valence band).", "Counting from the valence-band top, the study from r²SCAN+rVV10's energies, in HSE06's gap of 1.6 eV, has (0/−1) at 0.33 eV; (−1/−2) at 0.94 eV; (−2/−3) at 1.47 eV. That puts (0/−1) 1.25 eV, (−1/−2) 0.64 eV and (−2/−3) 0.11 eV below HSE06's conduction-band bottom. Not all of that study's levels are settled.", "At a charge of −2, it has 6 S at 2.45 to 2.49 Å, where W had 6 S at 2.40 Å. At a charge of −1, with one unpaired electron and 72% of the atoms' spin on five W, it has 6 S at 2.47 to 2.49 Å, where W had 6 S at 2.40 Å. At a charge of −3, with one unpaired electron and 58% of the atoms' spin on four W, it has 6 S at 2.44 to 2.48 Å, where W had 6 S at 2.40 Å. At a charge of 0, it has 6 S at 2.47 to 2.50 Å, where W had 6 S at 2.40 Å.", "The defect's own relaxation in DD-RSH-CAM gained 0.06 eV at +2, 0.02 eV at +1, 0.02 eV at 0, 0.01 eV at −1, 0.01 eV at −2, 0.01 eV at −3 and 0.01 eV at −4.", "At a charge of −2 the defect can capture a hole from the valence-band top, which frees 0.87 eV. The atoms then move, by 1.4 amu^½ Å in mass-weighted distance, and give 0.06 eV to phonons, so the emission peaks at 0.82 eV. They relax too little within the cell for the phonons' energy to be told from noise, but by a classical estimate the band is 0.13 eV wide at half its height at 300 K. As it came, that energy is 27 meV, for a Huang–Rhys factor of 2.2, which is only for information. The two states' parabolas cross 2.8 eV up, which is the classical barrier to capture without light. Any error in DD-RSH-CAM's gap passes into these energies. With so little relaxation the barrier can't be told from noise either. This hybrid's light, as it's calculated here, wasn't checked against measurement.", "Each layer's mean position in its plane was held, since in a supercell one defect can make whole layers slide, as it couldn't in a large crystal. That near the conduction-band bottom, and at so high a charge, (−2/−3) may not lie in the gap at all, given the error of the correction for the cell's size. No sure result came of the search for a distortion that traps a hole at a charge of −2, so a lower state at a charge of −1 may have been missed."]}, "run_times": ["HSE06 single point, with a search for lower states, in our DFT code, 2 runs (54 atoms): 15 to 20 s each on one H200.", "HSE06 relaxation, with a search for lower states, in our DFT code, 11 runs (54 atoms): 11 to 49 s each on one H200.", "HSE06 band edges of the host in our DFT code (6 atoms): 5 s on 16 vCPUs (AMD EPYC).", "HSE06 relaxation of the host's own cell in our DFT code (6 atoms): 15 s on 8 vCPUs (AMD EPYC).", "HSE06 band edges of the host in our DFT code (6 atoms): 19 s on 8 vCPUs (AMD EPYC).", "DD-RSH-CAM single point, with a search for lower states, in our DFT code, 2 runs (54 atoms): 31 to 42 s each on one H200.", "DD-RSH-CAM relaxation, with a search for lower states, in our DFT code, 11 runs (54 atoms): 20 to 53 s each on one H200.", "DD-RSH-CAM band edges of the host in our DFT code (6 atoms): 8 s on 16 vCPUs (AMD EPYC).", "DD-RSH-CAM relaxation of the host's own cell in our DFT code (6 atoms): 13 s on 8 vCPUs (AMD EPYC).", "DD-RSH-CAM band edges of the host in our DFT code (6 atoms): 12 s on 8 vCPUs (AMD EPYC).", "HSE06 single point of a reference in our DFT code, 2 runs (1 to 2 atoms): 14 to 24 s each on 8 vCPUs (AMD EPYC).", "r²SCAN+rVV10 single point, with a search for lower states, in our DFT code, 5 runs (54 atoms): 87 to 379 s each on 8 vCPUs (Intel Xeon).", "r²SCAN+rVV10 single point of a reference in our DFT code, 2 runs (1 to 2 atoms): 4 to 6 s each on 8 vCPUs (AMD EPYC).", "G₀W₀ of the host in our DFT code (6 atoms): 31 s on 16 vCPUs (Intel Xeon).", "G₀W₀ of a doped supercell in our DFT code, 2 runs (54 atoms): 132 to 136 s each on 16 vCPUs (Intel Xeon)."]}